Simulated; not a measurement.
{"formula": "MgIn2SnAs4", "space_group": "I-42m", "property": "point defect", "of": {"defect": "Zr on In's site"}, "method": {"name": "HSE06 supercell at one k-point, with the atoms held where r²SCAN+rVV10 left them after a search in PBEsol, and corrected for its size", "program": "VASP 6.6.1, with our DFT code for the band gap and the permittivities, and pydefect 0.10.1 for the correction", "known_error": "Twenty donors' levels were 0.13 eV from measured ones on average, but the eight deeper than 0.1 eV were 0.3 off and the worst 1.2."}, "notes": ["Charges from +1 to −3 were calculated, in a supercell of 48 atoms whose images lie 11.3 Å apart. There, at one mean-value k-point, away from Γ, VASP relaxed 22 defect structures with PBEsol, and then, with r²SCAN+rVV10, the best at each charge that the defect held. A relaxation stops, often at its first step in the second functional, once it is predicted to gain under 4 meV more in the first or 8 meV in the second, and that gain is counted. One that runs out of steps may have up to 50 meV left. The size correction (after Kumagai and Oba) uses a static permittivity of 13.5 to 13.7 by axis.", "Where Zr has a partly filled d or f shell, its levels are less sure, since its structures and spins come from semilocal functionals, and a hybrid too can misplace such a shell.", "Only the nearest neighbours are listed, so longer bonds may be left out.", "A shallow level's depth isn't the hybrid's own, since the model takes its mass and permittivity from the study in r²SCAN."], "caution": "The crystal's structure or ground state is in some doubt; see the notes after the results.", "values": {"host_band_gap_eV": 0.92, "stable_charges": [1, 0], "transition_levels": [{"charges": "+1/0", "above_valence_band_eV": 0.92, "below_conduction_band_eV": 0.0, "kind": "shallow donor"}]}, "structure": {"cell": {"a": 6.075, "c": 12.02}, "sites": [["Mg", "2a", 0, 0, 0], ["In", "4d", 0, 0.5, 0.25], ["Sn", "2b", 0, 0, 0.5], ["As", "8i", 0.2493, 0.2493, 0.1229]], "relaxed_in": "r²SCAN+rVV10", "starting_structure": "a calculated one, made by putting other elements into a structure from the Materials Project or the Crystallography Open Database and relaxing it with the learned potential PET-OMat"}, "ground_state": {"method": "r²SCAN+rVV10", "program": "our DFT code", "energy_above_hull_meV_per_atom": 0, "magnetic_order": "none"}, "notes_on_the_results": {"notes": ["VASP then ran HSE06 on two of the defect's structures and on the perfect cell, with the atoms held. Those are the states that were stable in r²SCAN or might become so, with any other spin that lay lowest in PBEsol but that neither of the two could hold, and the hybrid hasn't tested any other charge. The valence-band top is the perfect cell's highest level, moved by r²SCAN's step from its k-point to the true top, and the gap of 0.9 eV is HSE06's by our DFT code. These values leave out spin–orbit coupling, which narrows the ground state's gap by 0.10 eV.", "As the Fermi level rises through the gap, the defect's charge goes from +1 to 0. (+1/0) is shallow: no deeper state of its electron was found, and a hydrogen-like model with a calculated band mass of 0.077 free-electron masses binds it by under 0.01 eV. No negative state was found to be stable in the gap.", "Counting from the valence-band top, the study from r²SCAN+rVV10's energies, in the same gap, has (+1/0) shallow, under 0.01 eV from the conduction-band bottom by a hydrogen-like model.", "At a charge of +1, it has 4 As at 2.62 Å, where In had 4 As at 2.64 Å.", "The remaining notes are on the crystal's structure and ground state.", "At its size, the gap in r²SCAN+rVV10 is typically 20 to 40% too narrow, by our tests, and can be under half the real one."]}, "run_times": {"this_property": ["Our DFT code, r²SCAN single point, 2 runs (8 atoms): 7 s (75 k-points) and 7 s (200 k-points) on 4 vCPUs.", "Our DFT code, r²SCAN single point with band energies, 3 runs (8 atoms): from 8 s (5×5×5 k-mesh, bands at 3 k-points) to 20 s (5×5×5 k-mesh, bands at 70 k-points) on 4 vCPUs, summing to 36 s.", "Our DFT code, HSE06 single point (8 atoms, 75 k-points): 20 s on 16 vCPUs (AMD EPYC).", "Our DFT code, r²SCAN DFPT Γ-point phonons, permittivity and Born charges with their ground state (8 atoms, 200 k-points, further k-points of its own for the field's response): 6 s on one H100 GPU.", "pydefect, finite-size charge corrections, 30 runs: 2 to 3 s each on 4 vCPUs (AMD EPYC), summing to 69 s.", "Its runs, timed or not, include those on the perfect crystal, and the semilocal search for the defect's structures."]}}